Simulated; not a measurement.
{"formula": "Cs2MgCl4", "space_group": "Pnma", "property": "spin–orbit splittings at the band edges", "method": {"name": "r²SCAN with spin–orbit coupling", "program": "dft", "known_error": "In our tests on 11 semiconductors with no atom heavier than tellurium, r²SCAN's split-off energies were typically 5% under the measured ones (in Carrier and Wei, arXiv:cond-mat/0403409), while its gaps are usually too narrow, and its spin splittings have had only one test against measurement (Sakano et al., arXiv:1205.3005)."}, "notes": ["The bands, and so the gap, were made self-consistent with spin–orbit coupling, with no atom moved.", "The crystal has an inversion, which with time reversal keeps every level twofold, so no band's spins are split.", "Coordinates of k are in the reciprocal axes of the conventional cell.", "The remaining notes are on the crystal's structure and ground state.", "A real form can lie above another if it is made at high pressure or temperature. DFT can also misrank two forms, as r²SCAN puts rutile above anatase, and hcp Co above bcc.", "The gap of a halide in r²SCAN+rVV10 is typically 25 to 35% too narrow, by our tests."], "caution": "The crystal's structure or ground state is in some doubt; see the notes after the results.", "values": {"r²SCAN_gap_without_the_coupling_eV": 5.89, "r²SCAN_gap_with_the_coupling_eV": 5.88, "valence_top_at": "near k = (0.25, 0, 0)", "conduction_bottom_at": "Γ", "valence_spin_splitting_meV": 0, "valence_spin_splitting_coefficient_α_eV_Å": 0, "conduction_spin_splitting_meV": 0, "conduction_spin_splitting_coefficient_α_eV_Å": 0}, "structure": {"cell": {"a": 9.783, "b": 7.346, "c": 12.96}, "sites": [["Cs", "4c", 0.0234, 0.25, 0.1749], ["Cs", "4c", 0.3628, 0.25, 0.9046], ["Mg", "4c", 0.2673, 0.25, 0.5776], ["Cl", "4c", 0.0032, 0.25, 0.9015], ["Cl", "4c", 0.1881, 0.25, 0.4087], ["Cl", "8d", 0.1722, -0.0049, 0.6534]], "relaxed_in": "r²SCAN+rVV10", "starting_structure": "a measured one from the Crystallography Open Database"}, "ground_state": {"method": "r²SCAN+rVV10", "program": "dft", "energy_above_hull_meV_per_atom": 30, "magnetic_order": "none"}, "notes_on_the_results": {"notes": ["Without the coupling, neither edge is a threefold level that lies clear of the other bands, so no split-off energy is given.", "The remaining notes are on the crystal's structure and ground state.", "Another structure of this formula, one built by analogy with a form of Cs₂CaCl₄, in space group I4/mmm, lies 28 meV per atom below the crystal."]}, "run_times": {"this_property": ["r²SCAN single point (28 atoms, 12 k-points): 28 s on 4 vCPUs (AMD EPYC).", "r²SCAN single point (28 atoms, 54 k-points): 20 s on 16 vCPUs (AMD EPYC).", "r²SCAN single point with band energies, 2 runs (28 atoms, 12 k-points): 14 s (bands at 11 k-points) and 33 s (bands at 48 k-points) on 16 vCPUs (AMD EPYC).", "r²SCAN+SOC single point with band energies (28 atoms, 12 k-points, with a search for the band edges over many further k-points): 36 s on 16 vCPUs (AMD EPYC).", "Together these used 29 vCPU-minutes."]}}